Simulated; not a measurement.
{"formula": "CaPtGe", "space_group": "P2_1/c", "property": "electric field gradients and quadrupole couplings", "method": {"name": "r²SCAN", "program": "dft", "known_error": "These runs use's own PAW data, which differ from the ground state's."}, "notes": ["The gradients are for atoms at rest. Vzz is the tensor's principal value of largest size. A coupling is the size of eQVzz/h, for the isotope's tabulated quadrupole moment Q (Stone, IAEA, INDC(NDS)-0833, 2021).", "Spin–orbit coupling is left out, which can move the gradients at and beside Pt. In our tests it moved some heavy elements' by next to nothing, and Bi's in Bi₂Se₃ by over half.", "We haven't compared a gradient at Pt with measurement, so the known error doesn't cover it."], "caution": "Some of these results are doubtful; see the notes after them.", "structure": {"cell": {"a": 6.054, "b": 5.937, "c": 7.863, "beta": 118.13}, "sites": [["Ca", "4e", 0.2068, 0.132, 0.3871], ["Pt", "4e", 0.3781, 0.6015, 0.3096], ["Ge", "4e", 0.2277, 0.6261, 0.5507]], "relaxed_in": "r²SCAN", "starting_structure": "a calculated one from the Alexandria database"}, "values": {"sites": {"Ca": {"Vzz_1e21_V_per_m2": -1.28, "asymmetry": 0.35, "isotope": "43Ca", "quadrupole_coupling_size_MHz": 1.27, "highest_NQR_line_MHz": 0.268}, "Pt": {"Vzz_1e21_V_per_m2": 29.2, "asymmetry": 0.16, "Vzz_axis": "at 77° to its shortest bond (to Ge)"}, "Ge": {"Vzz_1e21_V_per_m2": -7.86, "asymmetry": 0.89, "isotope": "73Ge", "quadrupole_coupling_size_MHz": 37.3, "highest_NQR_line_MHz": 5.79}}}, "ground_state": {"method": "r²SCAN", "program": "dft", "energy_above_hull_meV_per_atom": 7, "magnetic_order": "none"}, "notes_on_the_results": {"notes": ["By Löwdin's projections in the DFT code, Pt's d orbitals hold 9.05 electrons, and dxy + dx²−y² − (dxz + dyz)/2 − dz² is −0.23, with z along the axis of Vzz. These counts move charge from anions to cations, so they compare only between sites with like neighbours, and to about 0.03 electron. A positive imbalance makes Vzz more positive, but uneven p orbitals, which aren't counted, often outweigh it.", "The gradient at Pt is what is left of large parts that cancel.", "At Ca and Ge, a coarser mesh of k-points may change the gradient by up to a quarter, or by 0.04 × 10²¹ V/m² where it is small.", "Where the asymmetry is near 1, Vzz's sign and axis say little.", "The remaining notes are on the crystal's structure and ground state.", "The crystal lies 7 meV per atom above another structure of this formula, a measured one (COD 1527356) in space group Pnma."]}, "run_times": {"this_property": ["r²SCAN single point with electric field gradients (12 atoms, 756 k-points): 3.5 min on 4 vCPUs (Intel Xeon).", "r²SCAN single point with electric field gradients on a coarser k-mesh as a check (12 atoms, 392 k-points): 1.9 min on 4 vCPUs (Intel Xeon).", "r²SCAN single point (12 atoms, 392 k-points): 35 s on 16 vCPUs (Intel Xeon).", "Together these used 31 vCPU-minutes."]}}